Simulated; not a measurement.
{"material": "amorphous Ge₁₀Se₉₀", "family": "selector and phase-change alloys", "design": {"base": "Se", "second": "Ge", "second_percent": 10, "third": null, "third_percent": 0, "fourth": null, "fourth_percent": 0}, "nominal_atomic_percent": {"Ge": 10.0, "Se": 90.0}, "method": "A learned potential (a NEP) cooled 6 melts of about 100 atoms (starting temperature 1200 K) at 0.7 K/ps, under 0.3 GPa, and another, PET-MAD, annealed them. r²SCAN+rVV10 then relaxed each glass's atoms and volume at 0 K. The melts were cooled under a load, which was chosen to bring six trial glasses near their measured densities. So fast a quench leaves more disorder than a real glass has, and the composition may really crystallise or unmix. The cells were relaxed in r²SCAN+rVV10 at one k-point, without spin, first by VASP and then more tightly by our DFT code, which moved a cell's atoms by up to 1.36 Å. The density, the neighbours, the spectrum and HSE06's levels are our DFT code's, of the cells as it left them. The moduli, the formation energy and any dielectric constant are VASP's, of the cells as VASP had left them. A cell counts as relaxed if no force is over 0.15 eV/Å. A learned potential proposes how the ions follow a strain or a field, and directions in which it slides are pinned. That can leave one cell's modulus a fifth too high. The moduli are Voigt's averages, an upper bound. Neighbours are counted within 0.4 Å of the sum of their covalent radii but not across four-membered rings, and their means are over the atoms. The mean bond length averages each kind of bond's median. The formation energy is from the elements' crystals and molecules, whose runs had their own cutoff and k-meshes, with no correction. The electrons' responses are plain r²SCAN's. The spectrum is our DFT code's, of independent electrons on a 2×2×2 mesh, with the empty bands raised by HSE06's shift. Tauc's line is fitted where α is 100,000 to 400,000 per cm. The index is at 1550 nm, from that spectrum alone. The index leaves out the defects' absorption, below the Tauc gap or under 0.25 eV in r²SCAN. From that cut up to the foot of the range of Tauc's fit, or to 0.2 eV above the cut if that is higher, ε₂ is capped by a curve of Tauc's form, (1 − cut/E)², which is scaled to meet the spectrum there, so that ε₂ falls to zero with no step. That shape is a choice. The index's standard error holds the cut and the cap still. A nearly gapless cell's index can be a fifth from the others'. The gap between a cell's HSE06 levels is left out where its gap at Γ in r²SCAN+rVV10 is under 0.25 eV, as such a cell may have a lower state with spin. In plain r²SCAN the mean gap of the cells whose HSE06 gaps are given is 1.35 eV at Γ, but 1.26 eV on the spectrum's mesh, so a gap at Γ can overstate a cell's band gap.", "check_against_measurements": {"summary": "Against measurements on chalcogenide films and glasses, this method's mean error, and its root-mean-square error in a change, were: density 3% low and 4% (32 cases, and 1 with no value); Young's modulus 14% low and 20% (32 cases); index 7% high and 11% (18 cases); dielectric constant κ 4% high and 24% (8 cases, and 2 with no value); Tauc gap 22% low and 29% (27 cases). Over amorphous materials of all sorts, they were 1% high and 2% for 50 bond lengths, and 1% high and 13% for 53 coordination numbers. Between like materials the Tauc gap did no better than predicting no change. There were too few cases to judge dielectric constant κ. No formation energy or thermal conductivity was compared. The check didn't have the cap on the spectrum, or our DFT code's relaxation, spectra and levels, so the errors with those are untested.", "properties": {"density": {"bar": "met", "least_change_taken_as_resolved": "10%"}, "Young's modulus": {"bar": "missed, with an error in a change of 20%, against a bar of 13% and 44% for predicting no change", "least_change_taken_as_resolved": "22%"}, "refractive index": {"bar": "missed, with an error in a change of 11%, against a bar of 3.5% and 22% for predicting no change", "least_change_taken_as_resolved": "13%"}, "mean bond length": {"bar": "missed, with an error in a change of 2.7% among films, against a bar of 2% and 22% for predicting no change", "least_change_taken_as_resolved": "4%"}, "mean coordination number": {"bar": "missed, with an error in a change of 13% (15% among films), against a bar of 10% and 69% for predicting no change", "least_change_taken_as_resolved": "17%"}}, "failed": {"Tauc gap, between like materials": "an error in a change of 29%, against a bar of 9% and 24% for predicting no change"}}, "density_g_per_cm3": {"mean": 4.213, "standard_error": 0.028, "cells": 6}, "youngs_modulus_gpa": null, "refractive_index": {"mean": 2.563, "standard_error": 0.024, "cells": 6}, "static_dielectric_constant": {"mean": 7.798, "standard_error": 0.147, "cells": 3}, "tauc_gap_ev": {"mean": 1.613, "standard_error": 0.031, "cells": 6}, "mean_coordination": {"mean": 2.197, "standard_error": 0.003, "cells": 6}, "mean_bond_length_angstrom": {"mean": 2.366, "standard_error": 0.002, "cells": 6}, "formation_energy_ev_per_atom": {"mean": 0.0, "standard_error": 0.004, "cells": 6}, "reuss_lower_bound_on_youngs_modulus_gpa": null, "neighbours": {"Ge": {"Se": {"number": 4.0, "median_distance_angstrom": 2.385}}, "Se": {"Ge": {"number": 0.444, "median_distance_angstrom": 2.385}, "Se": {"number": 1.552, "median_distance_angstrom": 2.356}}}, "spectrum": {"note": "Near and below the gap it includes the defect states that so fast a quench leaves. There one cell's transition can dominate, and so coarse a mesh can exaggerate it. Points that those lowest transitions dominate are left out.", "photon_energy_ev": [1.1, 1.6, 2.1, 2.6, 3.1, 3.6, 4.1, 4.6], "epsilon_2": [0.441, 0.09, 1.212, 4.267, 6.33, 7.293, 7.265, 6.488]}, "each_cells_hse06_gap_between_levels_at_gamma_ev": [1.889, null, 2.012, 1.876, 1.924, 1.955], "hse06_shift_of_the_spectrum_ev": 0.588, "each_cells_refractive_index": [2.555, 2.666, 2.508, 2.53, 2.524, 2.591], "notes_on_the_results": {"why_null": "Values of youngs_modulus_gpa and reuss_lower_bound_on_youngs_modulus_gpa that aren't known to be sound are left out.", "remarks": ["Cell 2 gave no response to a field. As VASP had left it, its gap in r²SCAN is under 0.25 eV, which is too narrow for a finite field.", "HSE06's highest filled and lowest empty levels at Γ may be a defect's.", "HSE06's shift is how much further apart it puts the six levels on each side of the gap, on average, than r²SCAN does.", "Tauc's line is fitted to the cells' mean r²SCAN spectrum of independent electrons, raised by HSE06's shift, where α is 100,000 to 400,000 cm⁻¹.", "The cells that have a spectrum have a mean density of 4.213 g/cm³.", "The index depends on the place and the shape of its cut. With a linear ramp from 0.2 eV below the cut to 0.2 eV above it, in place of the cap, it would be 2.564."]}, "run_times": ["melt and quench on a learned NEP in LAMMPS, and an anneal on PET-MAD-S 1.6, 6 runs (100 atoms): 751 to 1,161 s each on 4 vCPUs (AMD EPYC, Intel Xeon).", "r²SCAN+rVV10 relaxation in our DFT code, 6 runs (100 atoms): 108 to 441 s each on 8 vCPUs (AMD EPYC, Intel Xeon).", "r²SCAN optical spectrum and HSE06 levels in our DFT code, 6 runs (100 atoms): 125 to 160 s each on 16 vCPUs (AMD EPYC, Intel Xeon)."]}